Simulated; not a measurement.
{"formula": "TiTa5Pt2", "space_group": "P-4m2", "property": "relaxed structure and formation energy", "method": {"name": "r²SCAN", "program": "our DFT code", "known_error": "On alloys and other crystals with few anions or none in our tests, it missed measured formation enthalpies by 0.05 eV per atom and volumes by 1.5% on average. Its competing phases and elements may have used any of our builds. Put on one zero, their energies agreed within 0.13 meV per atom in nine of ten, but about one magnetic run in fifty ended in another state."}, "notes": ["A learned potential took the relaxation's first steps, and DFT finished it. No distortion of lower symmetry was looked for, except any that an order of spins or orbitals brings, so the crystal may be unstable against one.", "In our tests the cohesive energies of 22 transition metals missed by 0.4 eV per atom on average, and a compound carries its elements' errors in proportion.", "The states at the Fermi level are averaged over about 0.1 eV.", "A label such as Ta1 counts that element's sites, in the structure's order.", "The formation energy is relative to ω-Ti (lower in r²SCAN than its usual form), bcc Ta and fcc Pt.", "Our list of phases has no other structure of this formula, so none was compared."], "structure": {"cell": {"a": 5.153, "c": 5.108}, "sites": [["Ti", "1a", 0, 0, 0], ["Ta", "1d", 0, 0, 0.5], ["Ta", "4k", 0.2501, 0.5, 0.2517], ["Pt", "2g", 0, 0.5, 0.7578]], "relaxed_in": "r²SCAN", "before_relaxation": {"source": "a calculated one from the Open Quantum Materials Database", "space_group": "P-4m2", "cell": {"a": 5.173, "c": 5.121}, "sites": [["Ti", "1a", 0, 0, 0], ["Ta", "1d", 0, 0, 0.5], ["Ta", "4k", 0.25, 0.5, 0.2521], ["Pt", "2g", 0, 0.5, 0.7589]]}}, "values": {"formation_energy_eV_per_atom": -0.527, "energy_above_hull_meV_per_atom": 0, "cohesive_energy_eV_per_atom": 7.5, "band_gap_eV": 0.0, "states_at_fermi_level_per_eV_per_atom": 0.7, "unenhanced_sommerfeld_coefficient_mJ_per_K2_per_mol_of_atoms": 1.64, "density_g_per_cm3": 16.44, "volume_Å3_per_atom": 16.96, "magnetic_order": "none", "formation_energy_with_spin_orbit_eV_per_atom": -0.543, "band_gap_with_spin_orbit_eV": 0.0, "states_at_fermi_level_with_spin_orbit_per_eV_per_atom": 0.71, "dimensions_of_bonding": 3, "is_polar": false, "nearest_neighbours_Å": {"Ti–Ta": 2.55, "Ta–Ta": 2.58, "Ta–Pt": 2.83}, "neighbours": {"Ti": "10 Ta (2 at 2.55 and 8 at 3.15 Å) and 4 Pt at 2.86 Å", "Ta1": "2 Ti at 2.55 Å (180° apart), 4 Pt at 2.89 Å and 8 Ta at 3.15 Å", "Ta2": "8 Ta (2 at 2.58, 2 at 3.12 and 4 at 3.15 Å), 4 Pt (1 at 2.83, 2 at 2.88 and 1 at 2.89 Å) and 2 Ti at 3.15 Å", "Pt": "10 Ta (2 at 2.83, 4 at 2.88 and 4 at 2.89 Å) and 2 Ti at 2.86 Å [icosahedron]"}, "lowest_mixture_of_other_formulas": [{"formula": "Ta3Pt", "space_group": "Pm-3n", "share_of_atoms": 0.5, "formation_energy_eV_per_atom": -0.46, "structure_is_by_analogy": true}, {"formula": "TiTa2Pt", "space_group": "Ama2", "share_of_atoms": 0.5, "formation_energy_eV_per_atom": -0.583, "structure_is_from": "OQMD"}], "energy_above_that_mixture_meV_per_atom": -5}, "notes_on_the_results": {"notes": ["The values with spin–orbit coupling rest on a further run, with no atom moved. All the others leave it out. In our tests on six compounds, our DFT code and VASP differed by 0.01 eV per atom on average in the coupling's effect on the formation energy. The coupling's change in the states at the Fermi level is only rough, above all near a band's edge, since its tetrahedra aren't corrected for the bands' curvature.", "The hull is built from a list of measured and predicted phases of these elements, in the same method. Most of those were relaxed by a learned potential and then loosely by DFT, which in a few left the potential's cell as it was. Where a further search of such a phase's structure and magnetic order ended lower and lowers the hull, that result counts.", "The relaxed crystal is itself among the listed phases, one from OQMD.", "No lower state came from starting with parallel spins."]}, "run_times": {"relaxation_and_ground_state": ["The learned potential PET-MAD, first guess at the structure, which DFT may not use (8 atoms): 12 s on 4 vCPUs (AMD EPYC).", "Our DFT code, r²SCAN single point, 5 runs (8 atoms): from 11 s (250 k-points, light settings) to 21 s (250 k-points, spin-polarised, light settings) on 4 vCPUs (AMD EPYC), summing to 85 s.", "Our DFT code, r²SCAN relaxation (8 atoms, 250 k-points, 5 steps): 19 s on 4 vCPUs (AMD EPYC).", "Our DFT code, r²SCAN single point with band energies (8 atoms, 320 k-points, bands at 168 k-points): 27 s on 4 vCPUs (AMD EPYC).", "Our DFT code, r²SCAN single point with density of states (8 atoms, 128 k-points, 1,024-point k-mesh for the density of states): 18 s on 4 vCPUs (AMD EPYC).", "Our DFT code, r²SCAN+SOC single point with density of states (8 atoms, 128 k-points, 1,024-point k-mesh for the density of states): 21 s on 16 vCPUs (Intel Xeon).", "Together these used 16 vCPU-minutes."]}}